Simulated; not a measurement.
{"step": "Mo(PhEt)* + O* → Mo(cyclo[C(CHCH3)CHCHCHCHCH])* + OH*", "abbreviations": {"PhEt": "ethylbenzene, C8H10"}, "face": "Mo(111)", "about": "Part of a network of reactions for the thermal atomic layer deposition of Mo on itself. The slab was cut from the crystal at rev-vdW-DF2's lattice (a = 3.149 Å), and is 9.7 Å thick, with its lowest 50% of atoms held. In rev-vdW-DF2 its surface energy is 8% above that of the lowest face that was tried, (110). In rev-vdW-DF2's tests of this slab with Cl, CO and an adatom, a finer k-mesh than the energies' moved an energy of adsorption by up to 0.03 eV (1.5%), a wider cell (where the site was the same) by 0.010 eV (0.6%), and more held layers by 0.06 eV (3.7%), where the percentages are of those energies' mean size.", "method": "Plane-wave PAW DFT in our DFT code. rev-vdW-DF2 made the structures and vibrations, from starts that learned potentials proposed, and r²SCAN+rVV10, optB88-vdW and RPBE are single points on those structures. optB88-vdW is close kin to rev-vdW-DF2, so their agreement shows little, and RPBE has no dispersion, so it binds large fragments too weakly. A star marks what is adsorbed. Each fragment is alone in its cell on a clean face, where a film that grows is crowded and rough. Energies are electronic, with no zero-point energy unless they say so. The slab is Mo108, with its lowest 54 atoms held, in a cell of 1.55 nm² by 27.5 Å, with a dipole correction. Its k-mesh is 2×2 shifted for structures and 2×2 shifted for energies, which are extrapolated from a Gaussian smearing of 0.2 eV. Each energy had a search for lower electronic states. rev-vdW-DF2's also tested for a magnet, and the other methods have spin only where it found one. Wavenumbers are with the slab held still, so by the reduced mass the stretch of a bond to one of its atoms is too low, by up to about half where that atom is much the lighter. Reactants and products are each at their lowest found, and apart, from runs that aren't among those timed here. Atoms count as bonded within 1.22 times the sum of their covalent radii plus 0.1 Å, and hollows of different stacking aren't told apart.", "search": "The learned potential PET-MAD began 18 scans and 40 guesses with the bonds half made, and refined the lowest, which it also tried at 24 other places. Another learned potential climbed from 32 copies of the lowest tops. DFT tried 4 of the lowest paths, and a lower one may exist. Moves between sites and conformers are taken to be faster than the step. One calculator jumped between all these structures, which is the likely cause of any warning on its trajectory's energy.", "known_errors": ["Against 15 barriers of small molecules on Ru, Rh, Ir and NiAl, derived from measurements (three are those of functionals that match molecular beams, one of them RPBE), the mean absolute error was 0.41 eV (46% of the mean size) in rev-vdW-DF2, 0.50 (55%) in r²SCAN+rVV10, 0.35 (39%) in optB88-vdW and 0.16 (18%) in RPBE. On average rev-vdW-DF2 put the 7 from the gas 0.56 eV (77%) too low, the 5 splittings on the surface 0.29 eV (31%) too low and the 3 recombinations 0.28 eV (22%) too high. In rev-vdW-DF2, 29 differences between them of over 0.2 eV (0.87 on average) were 58% off, and 86% had the right sign. So rev-vdW-DF2 missed our pass mark (0.2 eV and 25%, with differences under 50% off and 85% right in sign). RPBE met it. Trends between faces are barely tested. No measured case had a halogen, a precursor or a large ligand, or was on Mo or a silicide.", "In all 26 whole reactions that were checked against tabulated enthalpies (of metal halides, carbonyls and RuO₄), all four methods put the way from the gaseous precursor to the film too far uphill, by a mean 1.6 to 1.9 eV a molecule (47% to 57% of the mean size). Their spread doesn't show this error, and how it's shared among the steps is unknown.", "A random 162 steps were searched again on PET-MAD alone, about three times as hard and from another seed. In rev-vdW-DF2 its top was over 0.1 eV lower (about 14% of a typical barrier) in 24, and that much higher in 11. Only 10 of the lower ones were converged saddles that lead to the products, and those were at most 0.5 eV lower.", "As a test of the program alone, VASP made r²SCAN+rVV10 single points on the same structures for 1099 steps of smaller fragments without spin. Its barriers differed from our DFT code's by a mean 0.004 eV (0.6% of their mean size), and by at most 0.03."], "outcome": "The top is a saddle that was converged on DFT's forces, with a negative curvature along its mode. DFT relaxations from its two sides gave the structures before and after it. Those could stop at 0.05 eV/Å, so either may be a shelf and no true minimum.", "top_above_the_reactants_eV": {"rev-vdW-DF2": 0.98, "r²SCAN+rVV10": 1.03, "optB88-vdW": 1.02, "RPBE": 1.06, "range": "0.08 eV, 8% of their mean size (0.05 eV without RPBE)"}, "reaction_energy_eV": {"rev-vdW-DF2": 0.38, "r²SCAN+rVV10": 0.36, "optB88-vdW": 0.36, "RPBE": 0.36, "range": "0.02 eV, 5% of their mean size (0.02 eV without RPBE)", "signs": "agree"}, "rates": {"about": "By transition-state theory, at kT/h over the highest in free energy of the top and the two sides, with no tunnelling, diffusion or count of equivalent paths. Where two fragments meet, a constant is per site, and is to be multiplied by both coverages. The adsorbate's atoms vibrate harmonically on a rigid slab, with imaginary modes and those under 50 cm⁻¹ raised to that, which understates the entropy of what is loosely bound.", "°C": [200, 300, 400], "forward": {"rev-vdW-DF2_zero_point_change_to_the_top_eV": -0.15, "rev-vdW-DF2_prefactor_over_the_top_at_300_°C_per_s": "7.1e+11", "log10_rate_constant_per_s": {"rev-vdW-DF2": [3.0, 4.5, 5.7], "r²SCAN+rVV10": [2.5, 4.1, 5.3], "optB88-vdW": [2.6, 4.2, 5.4], "RPBE": [2.1, 3.8, 5.1], "range": [0.9, 0.7, 0.6], "range_without_RPBE": [0.5, 0.4, 0.4]}}, "backward": {"rev-vdW-DF2_zero_point_change_to_the_top_eV": -0.11, "rev-vdW-DF2_prefactor_over_the_top_at_300_°C_per_s": "1.7e+12", "log10_rate_constant_per_s": {"rev-vdW-DF2": [7.0, 7.9, 8.6], "r²SCAN+rVV10": [6.3, 7.3, 8.1], "optB88-vdW": [6.4, 7.4, 8.1], "RPBE": [5.9, 7.0, 7.8], "range": [1.1, 0.9, 0.8], "range_without_RPBE": [0.7, 0.6, 0.5]}}}, "in_rev-vdW-DF2": {"apart": {"Mo(PhEt)*": "Mo to 7 Mo", "O*": "O to 4 Mo", "Mo(cyclo[C(CHCH3)CHCHCHCHCH])*": "Mo to 7 Mo; C to 1 Mo", "OH*": "O to 2 Mo"}, "along_the_path": {"before": {"eV_against_the_top_on_the_structures_mesh": -0.76, "parting_C6–H8_Å": 1.13, "forming_H8–O20_Å": 2.44, "bonded": "Mo to 7 Mo; O to 2 Mo"}, "top": {"eV_against_the_top_on_the_structures_mesh": 0.0, "parting_C6–H8_Å": 1.45, "forming_H8–O20_Å": 1.28, "bonded": "Mo to 7 Mo; C to 1 Mo (×2); O to 2 Mo"}, "after": {"eV_against_the_top_on_the_structures_mesh": -0.59, "parting_C6–H8_Å": 2.41, "forming_H8–O20_Å": 0.98, "bonded": "Mo to 7 Mo; C to 1 Mo; O to 2 Mo"}}, "at_the_top": {"bonds_to_the_slab_Å": {"Mo1–Mo(s)": [2.6, 2.67, 2.77, 2.8, 3.08, 3.09, 3.12], "C6–Mo(s)": [2.48], "C9–Mo(s)": [2.64], "O20–Mo(s)": [2.02, 2.05]}, "own_bonds_Å": {"C2–C6": 1.53, "Mo1–C9": 2.35, "C6–C9": 1.5, "Mo1–C10": 2.34, "C9–C10": 1.44, "Mo1–C12": 2.34, "C10–C12": 1.42, "Mo1–C14": 2.34, "C12–C14": 1.42, "Mo1–C16": 2.34, "C14–C16": 1.42, "Mo1–C18": 2.34, "C9–C18": 1.44, "C16–C18": 1.42}, "bader_charge_e": -1.08, "bader_charges_e": {"Mo1": 0.4, "C2": 0.02, "C6": -0.27, "C9": -0.14, "C10": -0.12, "C12": -0.12, "C14": -0.11, "C16": -0.13, "C18": -0.12, "O20": -1.1}, "work_function_eV": {"clean": 4.27, "with_it": 3.86}, "d_band_centre_of_the_bonded_atoms_when_clean_eV": -0.17, "largest_move_of_a_slab_atom_Å": 0.16, "wavenumbers_cm-1": "1463i 56 58 99 139 145 150 165 210 230 253 283 316 319 339 368 403 424 489 533 589 594 617 747 765 807 818 829 862 892 953 978 982 1004 1037 1059 1118 1129 1136 1180 1252 1276 1329 1354 1377 1387 1416 1436 1447 1452 1468 2917 2919 2974 3012 3059 3074 3075 3107 3116", "structure_Å": "Mo1 0.00 0.00 1.04; C2 -3.92 1.07 3.14; H3 -4.23 0.19 2.55; H4 -4.77 1.78 3.13; H5 -3.75 0.76 4.18; C6 -2.68 1.75 2.53; H7 -2.48 2.70 3.06; H8 -3.35 2.60 1.57; C9 -1.43 0.94 2.66; C10 -1.44 -0.49 2.82; H11 -2.38 -1.03 2.77; C12 -0.24 -1.23 3.02; H13 -0.29 -2.31 3.15; C14 1.02 -0.57 3.07; H15 1.94 -1.13 3.20; C16 1.06 0.85 2.95; H17 2.01 1.38 3.04; C18 -0.14 1.58 2.76; H19 -0.10 2.67 2.66; O20 -4.28 3.40 1.20; Mo(s) 0.00 -0.02 -1.57; Mo(s) -2.22 -1.29 -0.68; Mo(s) 2.24 -1.31 -0.70; Mo(s) -0.02 2.54 -0.69; Mo(s) 2.26 1.26 0.03; Mo(s) 0.02 -2.61 0.04; Mo(s) -2.18 1.24 0.15; Mo(s) -4.47 2.55 -0.65; Mo(s) -4.38 5.09 0.08"}}, "notes": ["Whatever has over nine atoms other than H is in a wider cell than the rest. Each energy is taken against its own cell's clean slab."], "run_times": ["a search for a fragment's poses with the learned potential PET-MAD (127 atoms): 1,170 s on 16 vCPUs (Intel Xeon).", "a search for a step's saddles with the learned potential PET-MAD (128 atoms): 1,947 s on 16 vCPUs (Intel Xeon).", "rev-vdW-DF2 search for a saddle and its ends in our DFT code, with the learned potential PET-MAD choosing the steps, 2 runs (128 atoms): 2,352 to 4,212 s each on 16 vCPUs (AMD EPYC, Intel Xeon).", "rev-vdW-DF2 relaxation of a slab in our DFT code (108 atoms): 110 s on 16 vCPUs (AMD EPYC).", "rev-vdW-DF2 single point on a slab in our DFT code, with a search for lower electronic states, 3 runs (108 to 128 atoms): 54 to 739 s each on 16 vCPUs (AMD EPYC).", "r²SCAN+rVV10 single point on a slab in our DFT code, with a search for lower electronic states, 2 runs (108 to 128 atoms): 330 to 533 s each on 16 vCPUs (Intel Xeon).", "optB88-vdW single point on a slab in our DFT code, with a search for lower electronic states, 2 runs (108 to 128 atoms): 64 to 101 s each on 16 vCPUs (AMD EPYC).", "RPBE single point on a slab in our DFT code, with a search for lower electronic states, 2 runs (108 to 128 atoms): 60 to 70 s each on 16 vCPUs (AMD EPYC).", "searches for saddles and their ends with a learned potential, and not DFT (128 atoms): 29 s on one shared H100.", "rev-vdW-DF2 force constants of an adsorbate by finite differences in our DFT code, 4 runs (128 atoms): 1,220 to 3,712 s each on 16 vCPUs (AMD EPYC, Intel Xeon)."]}